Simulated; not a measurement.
{"formula": "CsNaAl2Br8", "space_group": "R-3", "property": "spin–orbit splittings at the band edges", "method": {"name": "r²SCAN with spin–orbit coupling", "program": "dft", "known_error": "In our tests on 11 semiconductors with no atom heavier than tellurium, r²SCAN's split-off energies were typically 5% under the measured ones (in Carrier and Wei, arXiv:cond-mat/0403409), while its gaps are usually too narrow, and its spin splittings have had only one test against measurement (Sakano et al., arXiv:1205.3005)."}, "notes": ["The bands, and so the gap, were made self-consistent with spin–orbit coupling, with no atom moved.", "The crystal has an inversion, which with time reversal keeps every level twofold, so no band's spins are split.", "The remaining notes are on the crystal's structure and ground state.", "The gap of a halide in r²SCAN+rVV10 is typically 25 to 35% too narrow, by our tests."], "structure": {"cell": {"a": 6.786, "c": 29.089}, "sites": [["Cs", "3a", 0, 0, 0], ["Na", "3b", 0, 0, 0.5], ["Al", "6c", 0, 0, 0.251], ["Br", "6c", 0, 0, 0.3303], ["Br", "18f", 0.0005, 0.3535, 0.4408]], "relaxed_in": "r²SCAN+rVV10", "starting_structure": "a calculated one from the Alexandria database"}, "values": {"r²SCAN_gap_without_the_coupling_eV": 5.13, "r²SCAN_gap_with_the_coupling_eV": 5.01, "valence_top_at": "Γ", "conduction_bottom_at": "Γ", "valence_spin_splitting_meV": 0, "valence_spin_splitting_coefficient_α_eV_Å": 0, "conduction_spin_splitting_meV": 0, "conduction_spin_splitting_coefficient_α_eV_Å": 0}, "ground_state": {"method": "r²SCAN+rVV10", "program": "dft", "energy_above_hull_meV_per_atom": 0, "magnetic_order": "none"}, "notes_on_the_results": {"notes": ["Without the coupling, neither edge is a threefold level that lies clear of the other bands, so no split-off energy is given."]}, "run_times": {"this_property": ["r²SCAN single point, 2 runs (12 atoms): 9 s (108 k-points) and 10 s (32 k-points) on 4 vCPUs.", "r²SCAN single point with band energies (12 atoms, 32 k-points, bands at 50 k-points): 5 s on 16 vCPUs (Intel Xeon).", "r²SCAN single point with band energies (12 atoms, 32 k-points, bands at 33 k-points): 16 s on 4 vCPUs (Intel Xeon).", "r²SCAN+SOC single point with band energies (12 atoms, 32 k-points, with a search for the band edges over many further k-points): 10 s on 16 vCPUs (Intel Xeon).", "Together these used 6.3 vCPU-minutes."]}}